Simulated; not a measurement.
{"formula": "Y4S3", "space_group": "C2/m", "property": "optical response and colour of a metal", "method": {"name": "r²SCAN", "program": "dft", "known_error": "In our tests on 21 metals, its reflectance near 633 nm missed the measured one by 4 percentage points in the median, but by 19 to 28 in copper, TiN and AuAl₂, and in an earlier test by 38 in VN."}, "notes": ["The spectrum is that of independent particles, without local fields or spin–orbit coupling. The free electrons' damping isn't calculated, but taken as 0.1 eV. The transitions between bands are smeared by 0.1 eV, and their lifetimes, which would smooth peaks and dips, are left out.", "A reflectance is a flat surface's at normal incidence, and the colour is that of its mirror reflection in daylight. They and ε are means over polarisations. The film is free-standing and has that mean ε, and the sunlight is AM1.5G. The sphere is far smaller than the wavelength, and a value for a range is a mean over photon energy.", "The lowest plasmon is taken as the first energy at which ε₁ rises through zero with an ε₂ under 2, or under 5 if that zero is sharp. The strongest peak of energy loss can lie far higher. Over 8 eV ε₁ often grazes zero, so the plasmon can be many eV wide, and another zero could have counted. Its energy hasn't been tested against measurement."], "values": {"unscreened_plasma_energy_of_free_electrons_eV": 2.94, "least_unscreened_plasma_energy_over_polarisations_eV": 2.52, "polarisation_of_plasmon_and_onset": "in the direction in which the crystal conducts best", "lowest_plasmon_eV": 13.27, "interband_onset_eV": null, "reflectance_percent": {"450 nm": 49, "550 nm": 63, "633 nm": 62, "650 nm": 62}, "permittivity_at_633_nm": {"ε1": -8.1, "ε2": 14}, "interband_ε2": {"0.5 eV": 44, "0.75 eV": 39, "1 eV": 28, "1.25 eV": 25, "1.5 eV": 25, "2 eV": 13, "3 eV": 4.2, "5 eV": 3.1}, "plasmonic_quality_−ε1/ε2_at_633_nm": 0.58, "colour_CIELAB": {"L*": 83, "a*": -6, "b*": 12, "C*": 14}, "sunlight_absorbed_by_an_opaque_piece_percent": 41, "daylight_through_a_10_nm_film_percent": 39, "width_of_hyperbolic_range_eV": 0.0, "absorption_of_a_small_sphere_in_water_um2_per_um3": {"400 to 700 nm": 38, "700 to 1350 nm": 5.8}, "mean_interband_ε2_from_800_to_2500_nm": 31}, "structure": {"cell": {"a": 12.848, "b": 3.863, "c": 6.693, "beta": 100.49}, "sites": [["Y", "4i", 0.1249, 0, 0.3764], ["Y", "4i", 0.3745, 0, 0.1263], ["S", "2a", 0, 0, 0], ["S", "4i", 0.252, 0, 0.7515]], "relaxed_in": "r²SCAN", "starting_structure": "a guess, made by putting other elements into another crystal's structure, and relaxing or resizing it with learned potentials"}, "ground_state": {"method": "r²SCAN", "program": "dft", "energy_above_hull_meV_per_atom": 1, "magnetic_order": "none"}, "notes_on_the_results": {"notes": ["The free electrons' plasma energy is 2.94 eV (3.3 along b, 2.9 at 36° from a and 2.5 at 47° from c). The plasmon is given for light polarised in the direction in which the crystal conducts best. That polarisation's ε₁ first rises through zero at 3.47 eV, but with an ε₂ of 3.4 that is too damped to count as a plasmon. With such a loss a zero counts only if its width is under a fifth of its energy, and this one's width is 1.71 eV. The lowest zero that is sharp, or has little loss, is the plasmon at 13.27 eV.", "For light polarised in the direction in which the crystal conducts best, the ε₂ of the transitions between bands is already over 1 at 0.3 eV, the lowest energy that is looked at, so no onset is given. A clear window, in which it stays under 1 just above the plasmon, is looked for only where the plasmon lies under 5 eV.", "At 633 nm, depending on the polarisation, the reflectance runs from 59 to 64%, a contrast of 5 points.", "Between 0.5 and 5 eV, a small sphere of it in water absorbs with its most prominent peak at 3.28 eV, where its cross-section for each volume is 66 μm² per μm³ and ε is −1.6 + 3.3i for the polarisation that absorbs most. The sphere's plasmon needs ε₁ near −3.5 and a small ε₂.", "From 1.03 eV to 1.47 eV, ε₁ is negative for one polarisation and positive for another, and that is the widest of several such stretches. But to count as hyperbolic it has to be larger in size than ε₂ in both, and no such range is 0.05 eV wide. Within that stretch it comes nearest at 1.24 eV, where ε is −6.1 + 22i along b and 5.9 + 25i nearly perpendicular to the ab plane."]}, "run_times": {"this_property": ["r²SCAN single point with independent-particle optics (7 atoms, 432 k-points, 100 bands, k·p interpolation between the k-points): 67 s on 4 vCPUs (AMD EPYC)."]}}